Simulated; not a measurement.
{"formula": "Y2Ni2In3", "space_group": "C2/m", "property": "Bader charges", "method": {"name": "r²SCAN, with Bader's analysis of the density", "program": "our DFT code", "known_error": "In our tests on over 100 crystals, our DFT code's and VASP's mean charges of an element differed by 0.01 e in the median, and by about 0.3 e at most, in perchlorates, where our DFT code's match a calculation with all the electrons."}, "notes": ["Sites are numbered by element in the order of the structure's list, and are given only where an element's atoms differ by 0.05 e or more.", "A Bader charge is not an oxidation state: in a salt it's usually smaller, and in an alloy it also counts how the atoms share the space.", "Our own script averages the atoms' charges, and gives any maximum of the density on a bond between two like atoms of a non-metal or metalloid to those atoms.", "Electrons between the atoms, as in an electride, count as an atom's unless the density has a maximum there."], "values": {"mean_charges_e": {"Y": 1.58, "Ni": -1.01, "In": -0.38}, "charges_of_unlike_sites_e": {"In1": -0.47, "In2": -0.34}, "mean_basin_volumes_Å3": {"Y": 16.8, "Ni": 19.2, "In": 24.0}}, "structure": {"cell": {"a": 10.252, "b": 4.245, "c": 7.266, "beta": 114.4}, "sites": [["Y", "4i", 0.3536, 0, 0.2065], ["Ni", "4i", 0.3579, 0, 0.7976], ["In", "2a", 0, 0, 0], ["In", "4i", 0.1319, 0, 0.448]], "relaxed_in": "r²SCAN", "starting_structure": "a calculated one from the Alexandria database"}, "ground_state": {"method": "r²SCAN", "program": "our DFT code", "energy_above_hull_meV_per_atom": 64, "magnetic_order": "none"}, "run_times": {"this_property": ["Our DFT code, r²SCAN single point with Bader charges (7 atoms, 672 k-points): 15 s on 16 vCPUs (AMD EPYC)."]}}